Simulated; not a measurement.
{"formula": "Ca2LaAu2", "space_group": "P2_1/m", "property": "orbital make-up of the electronic states", "method": {"name": "r²SCAN, with Löwdin's projections of the states", "program": "our DFT code", "known_error": "In our tests on 61 crystals, our DFT code and VASP agreed within 0.05 eV on a centre and 1 point on a share nine times in ten, but another choice of orbitals often changes a share by 10 to 60% of itself, and typically moves a centre by 0.1 eV, or by 0.3 for an early metal's d and 0.7 for a metal's p."}, "notes": ["Our DFT code projects the states on free atoms' orbitals, made orthogonal by Löwdin's method, and our own script averages over energy, so counts and shares are approximate.", "A shell's centre is the mean energy of the middle 80% of its filled states, over all its element's atoms, and its marks are the means around their 10% and 90% points. Its count includes its share of the bonds, so a formally empty shell has one too.", "Energies are from the Fermi level, and states are counted down to −12 eV, or −17 for La 5d. A shell may have gaps between its marks, so its centre is a mean and needn't be a level. Weight in a distant band can pull a mark far out, and the centre too.", "Densities of states are of both spins, and are converged to about 5%, except beside narrow peaks and in dips. Those at the Fermi level are averaged over about 0.1 eV, so beside a steep edge they take in its tail.", "The rest of the states lies in shells that aren't named, such as most elements' outer s, or in no orbital, as between the atoms. Most metals' empty p shells aren't projected on, so their neighbours' counts and shares take in part of that weight.", "The empty d shell of Ca is projected on for the shares, and not for the counts.", "The d shells of Ca and La are wide enough to take in part of the neighbours' states, so their weight in the filled states and at the Fermi level can be too high.", "The f shell of La is empty in the free atom, so its count is mixed in from other states, and its weight in the filled states and at the Fermi level depends much on the projection.", "These states are calculated without spin–orbit coupling, which would split Au 5d."], "structure": {"cell": {"a": 5.762, "b": 4.8, "c": 10.953, "beta": 97.89}, "sites": [["Ca", "2e", 0.1118, 0.25, 0.3791], ["Ca", "2e", 0.2396, 0.25, 0.0343], ["La", "2e", 0.4012, 0.25, 0.7093], ["Au", "2e", 0.641, 0.25, 0.4748], ["Au", "2e", 0.7638, 0.25, 0.1403]], "relaxed_in": "r²SCAN", "starting_structure": "a calculated one from the Alexandria database"}, "values": {"filled_shells": {"La 5d": {"electrons_per_atom": 2.6, "centre_eV": -1.87, "lower_mark_eV": -5.4, "upper_mark_eV": -0.2}, "La 4f": {"electrons_per_atom": 0.1, "centre_eV": -2.35, "lower_mark_eV": -5.3, "upper_mark_eV": -0.1}, "Au 5d": {"electrons_per_atom": 9.7, "centre_eV": -4.97, "lower_mark_eV": -5.6, "upper_mark_eV": -4.4}}, "states_at_the_fermi_level_per_eV_per_atom": 0.71, "mean_states_per_eV_per_atom_in_ranges_from_the_fermi_level": {"−1.5 to 0 eV": 0.56, "−0.3 to 0 eV": 0.7, "0 to 0.3 eV": 0.75, "0 to 1.5 eV": 1.09}, "shares_at_the_fermi_level_percent": {"La 5d": 31, "Ca 3d": 28, "La 4f": 4, "Au 5d": 2, "the rest": 34}, "states_at_the_fermi_level_per_eV_per_atom_of_its_element": {"Ca 3d": 0.5, "La 5d": 1.1, "La 4f": 0.14, "Au 5d": 0.043}}, "ground_state": {"method": "r²SCAN", "program": "our DFT code", "energy_above_hull_meV_per_atom": 65, "magnetic_order": "none"}, "notes_on_the_results": {"notes": ["Within 1.5 eV of the Fermi level the density of states, per eV and atom and averaged over about 0.1 eV, is highest (2.22) at the upper end of that range. Within 1.5 eV of the Fermi level it is lowest (0.40) at −0.65 eV."]}, "run_times": {"this_property": ["Our DFT code, r²SCAN single point with density of states, 2 runs (10 atoms, 192 k-points, 1,008-point k-mesh for the density of states): 75 to 84 s each on 16 vCPUs (Intel Xeon).", "Of these, the runs added for the analysis of the shells (methods run: r²SCAN) used 22 vCPU-minutes.", "Of these, the runs added for the analysis of the Fermi level (methods run: r²SCAN) used 20 vCPU-minutes.", "A calculation may also rest on runs that weren't added for it."]}}